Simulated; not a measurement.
{"formula": "Na3CuBr4", "space_group": "I-42m", "property": "relaxed structure and formation energy", "method": {"name": "r²SCAN+rVV10", "program": "dft"}, "notes": ["DFT took every step of the relaxation. No distortion of lower symmetry was looked for, except any that an order of spins or orbitals brings, so the crystal may be unstable against one.", "The hull is built from a list of measured and predicted phases of these elements, in the same method. Most of those were relaxed by a learned potential and then loosely by DFT, which in a few left the potential's cell as it was.", "In our tests the cohesive energies of 22 transition metals missed by 0.4 eV per atom on average, and a compound carries its elements' errors in proportion.", "A label such as Na1 counts that element's sites, in the structure's order.", "The formation energy is relative to bcc Na, fcc Cu and solid Br₂.", "Our list of phases has no other structure of this formula, so none was compared.", "r²SCAN binds monovalent Cu in halides too weakly against divalent Cu and the metal, by 0.3 to 0.5 eV for each Cu atom in our tests against measurement. So it makes the real CuCl, CuBr and CuI unstable, and halides with less Cu too stable.", "r²SCAN+rVV10 puts Cu's and Ag's filled d levels too high, so such a compound's gap is typically 1 to 2 eV too narrow, and can close."], "caution": "Some of these results are doubtful; see the notes after them.", "structure": {"cell": {"a": 6.34, "c": 12.172}, "sites": [["Na", "2a", 0, 0, 0], ["Na", "4d", 0, 0.5, 0.25], ["Cu", "2b", 0, 0, 0.5], ["Br", "8i", 0.2261, 0.2261, 0.3857]], "relaxed_in": "r²SCAN+rVV10", "before_relaxation": {"source": "a calculated one from the Alexandria database", "space_group": "I-42m", "cell": {"a": 6.451, "c": 12.437}, "sites": [["Na", "2a", 0, 0, 0], ["Na", "4d", 0, 0.5, 0.25], ["Cu", "2b", 0, 0, 0.5], ["Br", "8i", 0.2253, 0.2253, 0.3861]]}}, "values": {"formation_energy_eV_per_atom": -1.311, "energy_above_hull_meV_per_atom": 127, "cohesive_energy_eV_per_atom": 2.99, "band_gap_eV": 2.16, "gap_is_direct": true, "least_direct_gap_eV": 2.16, "density_g_per_cm3": 3.07, "volume_Å3_per_atom": 30.58, "magnetic_order": "none", "dimensions_of_bonding": 3, "is_polar": false, "nearest_neighbours_Å": {"Cu–Br": 2.46, "Na–Br": 2.79}, "neighbours": {"Na1": "4 Br at 2.82 Å [NaBr₄ tetrahedron, angles 104 to 121°]", "Na2": "4 Br at 2.79 Å [NaBr₄ tetrahedron]", "Cu": "4 Br at 2.46 Å [CuBr₄ tetrahedron]", "Br": "1 Cu at 2.46 Å and 3 Na (2 at 2.79 and 1 at 2.82 Å)"}, "lowest_mixture_of_other_formulas": [{"formula": "NaBr", "space_group": "Fm-3m", "share_of_atoms": 0.75, "formation_energy_eV_per_atom": -1.8, "structure_is_from": "the Materials Project"}, {"formula": "Cu3Br4", "space_group": "P-43m", "share_of_atoms": 0.219, "formation_energy_eV_per_atom": -0.405, "structure_is_from": "OQMD"}, {"formula": "Cu", "share_of_atoms": 0.031}], "energy_above_that_mixture_meV_per_atom": 127, "lower_form_from_a_second_start": {"space_group": "I-42m", "cell": {"a": 7.117, "c": 8.534}, "sites": [["Na", "2a", 0, 0, 0], ["Na", "4d", 0, 0.5, 0.25], ["Cu", "2b", 0, 0, 0.5], ["Br", "8i", 0.2284, 0.2284, 0.3893]]}}, "notes_on_the_results": {"notes": ["Through its 4 Br, each Na shares corners with 8 Na (Na–Br–Na 103 to 107°) and 4 Cu. Through its 4 Br, Cu shares corners with 12 Na.", "Started from a learned potential's guess instead, DFT relaxes the crystal into another form, with space group I-42m and 27.02 Å³ per atom, which is 8 meV per atom lower, and which the energy above the hull doesn't count.", "Neighbours in that form: Na1 has 4 Br at 2.89 Å [NaBr₄, with angles of 96 and 142°]. Na2 has 4 Br at 2.79 Å [NaBr₄, with angles of 100 and 130°]. Cu has 4 Br at 2.49 Å [CuBr₄, with angles of 98 and 135°]. Br has 1 Cu at 2.49 Å and 3 Na (2 at 2.79 and 1 at 2.89 Å).", "The other values and the later notes are of the crystal, and not of that form.", "No moments survive from a start with parallel spins.", "The band gap is direct, at Γ."], "on_the_method": {"known_error": "On compounds with a large volume per atom in our tests, it missed measured formation enthalpies by 0.06 eV per atom and volumes by 1.7% on average. Its competing phases and elements may have used any of our builds. Put on one zero, their energies agreed within 0.13 meV per atom in nine of ten, but about one magnetic run in fifty ended in another state."}}, "run_times": {"relaxation_and_ground_state": ["The learned potential PET-MAD, first guess at the structure, which DFT may not use (8 atoms): 14 s on 4 vCPUs (AMD EPYC).", "r²SCAN+rVV10 single point, 4 runs (8 atoms): from 9 s (192 k-points) to 14 s (147 k-points) on 4 vCPUs (Intel Xeon), summing to 46 s.", "r²SCAN+rVV10 relaxation, 4 runs (8 atoms): from 11 s (75 k-points, 2 steps) to 36 s (75 k-points, 10 steps) on 4 vCPUs (Intel Xeon), summing to 82 s.", "r²SCAN+rVV10 single point with band energies, 2 runs (8 atoms, 36 k-points): 9 s (bands at 3 k-points) and 14 s (bands at 49 k-points) on 4 vCPUs (Intel Xeon).", "Together these used 11 vCPU-minutes."]}}